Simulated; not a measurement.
{"formula": "NbRh2Ir", "space_group": "P4/mmm", "property": "electric field gradients and quadrupole couplings", "method": {"name": "r²SCAN", "program": "dft", "known_error": "These runs use's own PAW data, which differ from the ground state's."}, "notes": ["The gradients are for atoms at rest. Vzz is the tensor's principal value of largest size. A coupling is the size of eQVzz/h, for the isotope's tabulated quadrupole moment Q (Stone, IAEA, INDC(NDS)-0833, 2021).", "Spin–orbit coupling is left out, which can move the gradients at and beside Ir. In our tests it moved some heavy elements' by next to nothing, and Bi's in Bi₂Se₃ by over half."], "caution": "Some of these results are doubtful; see the notes after them.", "structure": {"cell": {"a": 3.867, "c": 3.899}, "sites": [["Nb", "1a", 0, 0, 0], ["Rh", "2e", 0, 0.5, 0.5], ["Ir", "1c", 0.5, 0.5, 0]], "relaxed_in": "r²SCAN", "starting_structure": "a calculated one from the Alexandria database"}, "values": {"sites": {"Nb": {"Vzz_1e21_V_per_m2": 1.47, "asymmetry": 0.0, "isotope": "93Nb", "quadrupole_coupling_size_MHz": 11.4, "highest_NQR_line_MHz": 1.9}, "Rh": {"Vzz_1e21_V_per_m2": -2.25, "asymmetry": 0.74}, "Ir": {"Vzz_1e21_V_per_m2": -6.25, "asymmetry": 0.0, "Vzz_axis": "along c", "isotope": "191Ir", "quadrupole_coupling_size_MHz": 123, "highest_NQR_line_MHz": 61.7}}}, "ground_state": {"method": "r²SCAN", "program": "dft", "energy_above_hull_meV_per_atom": 3, "magnetic_order": "none"}, "notes_on_the_results": {"notes": ["By Löwdin's projections in the DFT code, Ir's d orbitals hold 7.90 electrons, and dxy + dx²−y² − (dxz + dyz)/2 − dz² is +0.01, with z along the axis of Vzz. These counts move charge from anions to cations, so they compare only between sites with like neighbours, and to about 0.03 electron. A positive imbalance makes Vzz more positive, but uneven p orbitals, which aren't counted, often outweigh it.", "The gradient at Ir is less sure than the known error says.", "At Nb and Rh, a coarser mesh of k-points may change the gradient by up to a quarter, or by 0.04 × 10²¹ V/m² where it is small."]}, "run_times": {"this_property": ["r²SCAN single point with electric field gradients (4 atoms, 17,100 k-points): 53 s on 4 vCPUs (Intel Xeon).", "r²SCAN single point with electric field gradients on a coarser k-mesh as a check (4 atoms, 6,750 k-points): 59 s on 4 vCPUs (Intel Xeon).", "r²SCAN single point (4 atoms, 3,456 k-points): 38 s on 4 vCPUs (Intel Xeon).", "Together these used 10 vCPU-minutes."]}}